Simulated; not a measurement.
{"material": "amorphous Si₆₆Y₂₃P₁₁ oxide", "nominal_atomic_percent": {"O": 65.99, "P": 3.74, "Si": 22.45, "Y": 7.82}, "how_its_cells_were_made": "The learned potential PET-MAD-S 1.6 cooled 6 melts of about 101 atoms (starting temperature 3900 to 4300 K) at 85 to 95 K/ps, with its pressure corrected to DFT's, to 45% of their starting temperature, and then to 300 K in a few ps. VASP, in r²SCAN+rVV10 without spin, then relaxed each glass's atoms and volume at 0 K. Springs kept the hot anions from pairing. So fast a quench leaves more disorder than a real glass has, and the composition may really crystallise or unmix.", "cell": "Number 5 of 6. One cell's values scatter about the glass's.", "atoms_in_the_cell": {"O": 64, "P": 3, "Si": 23, "Y": 7}, "structure": {"method": "A learned potential's quench, last relaxed in r²SCAN+rVV10 by our DFT code.", "cubic_cell_side_angstrom": 11.132, "positions_angstrom": {"O": [[4.81, 4.73, 1.85], [7.4, 4.37, 1.91], [10.59, 1.29, 3.34], [9.56, 5.49, 0.95], [4.77, 9.65, 0.99], [11.01, 8.23, 4.64], [4.95, 9.99, 9.66], [7.51, 1.84, 9.43], [9.69, 2.94, 1.71], [6.25, 10.34, 5.59], [9.09, 10.4, 9.98], [6.35, 4.05, 8.56], [0.63, 5.74, 9.12], [4.11, 8.44, 7.46], [3.16, 2.89, 1.57], [1.29, 1.1, 9.38], [10.72, 9.71, 2.57], [2.85, 7.79, 9.68], [3.67, 11.06, 5.23], [4.26, 9.14, 3.44], [11.02, 5.41, 6.67], [5.99, 5.76, 10.79], [1.84, 9.96, 3.82], [5.66, 2.3, 2.2], [9.41, 3.14, 8.16], [8.42, 3.83, 10.65], [0.52, 1.27, 0.93], [3.65, 0.53, 2.7], [1.59, 9.33, 7.78], [8.4, 9.0, 4.74], [4.5, 1.0, 0.23], [5.83, 4.09, 4.18], [8.73, 6.26, 7.9], [6.64, 7.84, 7.34], [2.11, 6.78, 7.25], [7.25, 10.59, 8.25], [10.06, 1.84, 10.26], [5.94, 7.63, 1.73], [2.9, 4.5, 3.48], [5.1, 1.66, 8.36], [6.88, 10.83, 0.2], [3.04, 0.68, 7.43], [4.89, 6.33, 5.92], [6.69, 9.91, 2.97], [8.77, 8.98, 0.92], [4.11, 4.1, 9.92], [3.87, 2.36, 5.74], [9.33, 7.47, 2.8], [9.0, 8.82, 8.05], [9.76, 1.95, 5.81], [9.08, 6.6, 5.32], [8.29, 0.39, 4.3], [8.67, 4.32, 6.04], [9.68, 0.06, 7.75], [9.11, 0.42, 1.27], [10.74, 10.7, 5.14], [1.52, 1.29, 5.64], [0.02, 7.69, 0.79], [7.27, 2.25, 6.88], [2.49, 5.32, 1.15], [4.97, 6.3, 8.6], [2.2, 4.19, 7.42], [7.41, 7.71, 9.86], [1.17, 3.39, 10.51]], "P": [[2.98, 1.18, 5.96], [3.29, 4.41, 2.02], [8.7, 10.31, 8.46]], "Si": [[2.54, 8.09, 8.11], [3.36, 10.45, 3.74], [5.16, 7.17, 7.21], [9.43, 5.65, 6.55], [4.26, 1.66, 1.7], [10.28, 1.43, 1.78], [8.8, 4.08, 1.07], [5.29, 10.75, 11.01], [7.34, 10.2, 4.47], [6.48, 2.43, 8.31], [8.76, 2.86, 6.69], [1.2, 5.48, 7.66], [8.43, 10.47, 0.32], [6.0, 3.86, 2.63], [9.79, 0.83, 4.66], [0.29, 9.68, 4.05], [7.92, 7.6, 8.33], [5.48, 9.03, 2.36], [9.43, 7.82, 4.4], [8.87, 2.68, 9.61], [5.38, 4.96, 9.53], [0.53, 1.93, 10.55], [10.14, 8.44, 1.72]], "Y": [[0.73, 0.05, 7.47], [2.92, 2.71, 8.9], [7.66, 6.76, 0.7], [0.6, 5.68, 0.04], [5.21, 10.62, 7.44], [4.79, 7.8, 10.48], [4.05, 4.5, 5.32]]}}, "density": {"method": "The volume that VASP's r²SCAN+rVV10 gave after the learned potential's quench.", "known_error": "It was 4% from the measured density (root mean square) in 45 oxide glasses and dense films.", "g_per_cm3": 2.87}, "thermal_conductivity": {"method": "Calculated by the harmonic theory of Allen and Feldman, in r²SCAN+rVV10 without spin, by our plane-wave PAW DFT code. That relaxed the cell's atoms again at its volume, to 0.003 eV/Å, and found its force constants by perturbation theory, at 500 eV and Γ. They were interpolated to 4×4×4 wavevectors, with the long-ranged forces of the Born charges. A mode's diffusivity sums its couplings to the others by the heat flux, and we gave that sum's delta function a Gaussian's standard deviation of 1.5 meV, which is four spacings of the lower half of the modes. The modes have Bose–Einstein statistics, and the structure is frozen at every temperature. Anharmonicity, the long free paths of sound waves, any electrons' heat and a film's interfaces are left out.", "known_error": "It usually reads low, and it failed its check on films. For about 55 bulk oxide glasses at room temperature, it gave a median 0.8 of the measured value, and 0.65 to 1.1 for eight in ten. About a quarter of those were measured as diffusivities, which we multiplied by our own heat capacities. For 19 oxide and nitride films the median was 0.8 too, but that range was 0.5 to 1.6, and it predicted the changes between one laboratory's films no better than assuming none. In–Zn and In–Ga–Zn oxides read 0.45 to 0.75, and no oxide of Hf or Zr could be checked. Other temperatures are nearly unchecked, and the cold values can be much lower still, as Si₃N₄'s was at 100 K.", "at_300_k_w_per_m_k": 0.687, "along_x_y_and_z_at_300_k_w_per_m_k": [0.717, 0.695, 0.648], "by_temperature_w_per_m_k": {"100 K": 0.378, "150 K": 0.5, "200 K": 0.582, "250 K": 0.641, "300 K": 0.687, "400 K": 0.751, "500 K": 0.793, "600 K": 0.821}}, "dielectric_response": {"method": "Perturbation theory in r²SCAN+rVV10 by our DFT code, on a shifted 2×2×2 mesh, with the ions' part from the harmonic modes at Γ. One soft mode can dominate that part in a cell.", "known_error": "These weren't themselves checked against measurements. In 356 oxide cells both constants were a median 2% above those of a method in VASP, whose static constant erred by about 25% against measured oxides. That one was 1.6 to 1.8 times too high for five of nine films with much La or Zr, and only 0.4 to 0.6 of the four highest measured constants, those of Nb₂O₅, SrTa₂O₆, LaLuO₃ and a bismuth borate.", "electronic_dielectric_constant": 2.48, "static_dielectric_constant": 6.52, "mean_born_charges_e": {"O": -1.72, "P": 3.45, "Si": 3.24, "Y": 3.58}}, "run_times": ["r²SCAN+rVV10 relaxation, perturbation theory with a field and Allen–Feldman sums in our DFT code (97 atoms): 421 s on 16 vCPUs (AMD EPYC)."]}